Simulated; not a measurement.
{"formula": "MgCr2O4", "space_group": "Cmcm", "property": "relaxed structure and ground state", "method": {"name": "optB86b-vdW", "program": "VASP 6.6.1", "in_general": "The crystal is relaxed with density functional theory in VASP, a plane-wave PAW code, using optB86b-vdW, a nonlocal van der Waals functional, with spin. DFT starts from a learned potential's guess (PET-MAD or PET-OMat) where that lies near the starting structure, and from the starting structure too where the guess goes far. A few collinear magnetic orders are tried wherever a moment survives, and the relaxation keeps the starting symmetry unless such an order lowers it. All this is at 0 K, for perfectly ordered crystals, without zero-point energy, spin–orbit coupling or a Hubbard U. VASP gives the energies, forces and stresses, and our own optimiser moves the atoms and the cell, with the stress corrected for the finite cutoff.", "caveats": ["This functional's exchange is a GGA's, which makes a magnetic insulator's gap far too narrow, or closes it. In our test rev-vdW-DF2 gave NiCl₂ 1.0 eV, where HSE06 gave 4.2."]}, "notes": ["This functional's exchange is a GGA's, which makes a magnetic insulator's gap far too narrow, or closes it. In our test rev-vdW-DF2 gave NiCl₂ 1.0 eV, where HSE06 gave 4.2."], "structure": {"cell": {"a": 2.807, "b": 9.554, "c": 9.708}, "sites": [["Mg", "4c", 0, 0.113, 0.25], ["Cr", "8f", 0, 0.3666, 0.0722], ["O", "4a", 0, 0, 0], ["O", "4c", 0, 0.4603, 0.25], ["O", "8f", 0, 0.2732, 0.6148]], "relaxed_in": "optB86b-vdW", "starting_structure": "a calculated one from the Materials Project", "before_relaxation": {"space_group": "Cmcm", "cell": {"a": 2.926, "b": 9.672, "c": 9.829}, "sites": [["Mg", "4c", 0, 0.1092, 0.25], ["Cr", "8f", 0, 0.3668, 0.0717], ["O", "4a", 0, 0, 0], ["O", "4c", 0, 0.4633, 0.25], ["O", "8f", 0, 0.2703, 0.6136]]}}, "values": {"volume_Å3_per_atom": 9.3, "density_g_per_cm3": 4.91, "formation_energy_eV_per_atom": -2.314, "band_gap_eV": 1.47, "least_direct_gap_eV": 1.52, "magnetic_order": "antiferromagnetic", "net_spin_moment_μB_per_formula_unit": 0.0, "largest_atomic_spin_moment_μB": 2.25}, "notes_on_the_results": {"notes": ["Relaxed MgCr₂O₄: space group Cmcm, 14 atoms in the primitive cell, 9.30 Å³ per atom, 4.91 g/cm³", "Neighbours: Mg has 8 O (2 at 2.02, 4 at 2.21 and 2 at 2.66 Å). Cr has 6 O (1 at 1.94, 2 at 1.98 and 3 at 2.02 Å) [CrO₆ octahedron, angles 84 to 97°]. O1 has 4 Cr at 2.02 Å and 2 Mg at 2.66 Å. O2 has 2 Cr at 1.94 Å and 2 Mg at 2.02 Å. O3 has 3 Cr (2 at 1.98 and 1 at 2.02 Å) and 2 Mg at 2.21 Å. The shortest Mg–Mg distance is 2.81 Å, Cr–Cr 2.81 Å and Mg–Cr 2.98 Å.", "Formation energy: −2.314 eV per atom, from hcp Mg (space group P6_3/mmc), antiferromagnetic bcc Cr (space group Im-3m) and O₂ molecules.", "Magnetism: antiferromagnetic, with no net moment. Spins are opposed in all of the Cr–Cr pairs at 2.81 Å and in none at 2.91 Å. The pairs that O bridges at over 140° are Cr–O–Cr at 4.04 Å (180°), all opposed. The moments within atomic spheres, whose radii are about 0.4 of each atom's shortest bond and so grow with it, are Cr ±2.25, O2 ±0.03 μB.", "This is the lowest state found from 14 collinear starts. On the structure relaxed from parallel spins, rougher runs with fewer k-points give the states these energies in meV per Cr, by the share of Cr–Cr pairs that are opposed: all at 2.88 Å, all at 2.90 Å, none at 3.44 Å and none at 4.09 Å, −104; this order (all at 2.88 Å, none at 2.90 Å, none at 3.44 Å and all at 4.09 Å), −101; all at 2.88 Å, all at 2.90 Å, all at 3.44 Å and none at 4.09 Å, −99; all at 2.88 Å, none at 2.90 Å, all at 3.44 Å and all at 4.09 Å, −97; parallel, 0. With each relaxed and with the full k-points, this state lies 129 meV per Cr below parallel spins. The order that is lowest in the list ends 2.5 meV per Cr above this one. The list leaves out further states, from −65 up.", "This order strains the crystal by up to 0.3% and shifts atoms by up to 0.02 Å, which is averaged out in the structure above.", "Band gap (optB86b-vdW): 1.47 eV, indirect. The least direct gap is 1.52 eV. That is in the zone of the magnetic cell, which is twice as large as the crystal's primitive cell and folds its bands."]}, "run_times": {"this_calculation": ["VASP, optB86b-vdW single point, 10 runs (14 atoms): from 55 s (80 k-points, light settings) to 4.4 min (192 k-points, spin-polarised) on 16 vCPUs (AMD EPYC), summing to 20 min.", "VASP, optB86b-vdW single point, 11 runs (28 atoms, spin-polarised): from 2.3 min (40 k-points, light settings) to 9.2 min (90 k-points) on 32 vCPUs, summing to 46 min.", "The learned potential PET-OMat, finite-difference Hessian to precondition DFT's relaxation, 3 runs: from 14 s to 15 s (both of those: 28 atoms) on 4 vCPUs (AMD EPYC), summing to 44 s.", "VASP, optB86b-vdW relaxation (14 atoms, 80 k-points, spin-polarised, 4 steps): 8.2 min on 16 vCPUs (AMD EPYC).", "VASP, optB86b-vdW relaxation, 2 runs (28 atoms, 18 k-points, spin-polarised): 9.9 min (4 steps) and 14 min (5 steps) on 32 vCPUs (AMD EPYC).", "VASP, optB86b-vdW single point with band energies (28 atoms, 90 k-points, bands at 189 k-points, spin-polarised): 29 min on 32 vCPUs (AMD EPYC).", "Together these used 60 vCPU-hours."]}}